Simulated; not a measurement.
{"formula": "Ag3Mn(PO4)2", "space_group": "P-1", "property": "infrared spectrum", "method": {"name": "r²SCAN+U (U = 1.7 eV on Mn), from the harmonic vibrations at Γ and the Born charges, with those charges from Berry phases, and with the electronic permittivity in HSE06", "program": "dft", "known_error": "In our tests of r²SCAN on 200 measured infrared and Raman lines of 41 crystals, half of the frequencies were within 1.6% and nine in ten within 7%, soft ones worst, but no intensity was compared with a measurement; none of those tests was on a magnet."}, "notes": ["In our tests HSE06's electronic permittivity was 5% below the measured one in MnO, and 7 to 25% below PBEsol+U's in four oxides.", "By symmetry, the optical modes are 18Ag, seen in Raman spectra alone; and 21Au, seen in infrared spectra alone.", "Only a few kinds of bond are examined in naming a mode's motion, so it may also stretch others.", "The lines are at their harmonic, transverse frequencies. Stability away from Γ wasn't calculated. Intensities are areas, averaged over directions and for a mole of the formula as it's written. A relative one has the largest as 100, and is null where symmetry forbids the line. Only the main shares of the kinetic energy are given.", "The remaining notes are on the crystal's structure and ground state.", "In our tests on oxides, the gap in r²SCAN with a U missed measured ones by 0.5 eV on average, and was about as often too wide as too narrow.", "r²SCAN+U can choose the wrong magnetic order, or give one to a crystal that really has none."], "caution": "Some of these results are doubtful; see the notes after them.", "structure": {"cell": {"a": 4.773, "b": 5.228, "c": 7.63, "alpha": 83.41, "beta": 85.23, "gamma": 64.31}, "sites": [["Ag", "1a", 0, 0, 0], ["Ag", "2i", 0.3697, 0.3561, 0.1433], ["Mn", "1b", 0, 0, 0.5], ["P", "2i", 0.3537, 0.3035, 0.7011], ["O", "2i", 0.1884, 0.2274, 0.5684], ["O", "2i", 0.2189, 0.2726, 0.8909], ["O", "2i", 0.2935, 0.9079, 0.2976], ["O", "2i", 0.3183, 0.6111, 0.6642]], "relaxed_in": "r²SCAN+U (U = 1.7 eV on Mn)", "starting_structure": "a guess, made by putting other elements into another crystal's structure, and relaxing or resizing it with learned potentials"}, "values": {"infrared_active_lines": 21, "strongest_line_cm-1": 1076, "its_intensity_km_per_mol": 2959, "total_intensity_km_per_mol": 10614, "highest_polar_longitudinal_frequency_cm-1": 1184, "lines": [{"frequency_cm-1": 46, "symmetry": "Au", "relative_intensity": 2, "raman_active": false, "kinetic_energy": "Ag 63%, O 21%"}, {"frequency_cm-1": 61, "symmetry": "Au", "relative_intensity": 0, "raman_active": false, "kinetic_energy": "Ag 78%"}, {"frequency_cm-1": 69, "symmetry": "Ag", "relative_intensity": null, "raman_active": true, "kinetic_energy": "Ag 100%"}, {"frequency_cm-1": 78, "symmetry": "Ag", "relative_intensity": null, "raman_active": true, "kinetic_energy": "Ag 95%"}, {"frequency_cm-1": 80, "symmetry": "Au", "relative_intensity": 2, "raman_active": false, "kinetic_energy": "Ag 79%"}, {"frequency_cm-1": 92, "symmetry": "Au", "relative_intensity": 0, "raman_active": false, "kinetic_energy": "Ag 85%"}, {"frequency_cm-1": 107, "symmetry": "Ag", "relative_intensity": null, "raman_active": true, "kinetic_energy": "Ag 63%, O 30%"}, {"frequency_cm-1": 119, "symmetry": "Au", "relative_intensity": 0, "raman_active": false, "kinetic_energy": "O 47%, Ag 33%, Mn 18%"}, {"frequency_cm-1": 145, "symmetry": "Ag", "relative_intensity": null, "raman_active": true, "kinetic_energy": "O 67%, Ag 30%"}, {"frequency_cm-1": 171, "symmetry": "Au", "relative_intensity": 3, "raman_active": false, "kinetic_energy": "O 43%, Ag 26%, Mn 24%"}, {"frequency_cm-1": 173, "symmetry": "Ag", "relative_intensity": null, "raman_active": true, "kinetic_energy": "O 70%, P 28%", "motion": "shifts PO₄ groups"}, {"frequency_cm-1": 192, "symmetry": "Au", "relative_intensity": 3, "raman_active": false, "kinetic_energy": "O 68%, Ag 29%"}, {"frequency_cm-1": 193, "symmetry": "Ag", "relative_intensity": null, "raman_active": true, "kinetic_energy": "O 93%", "motion": "turns PO₄ groups"}, {"frequency_cm-1": 217, "symmetry": "Au", "relative_intensity": 12, "raman_active": false, "kinetic_energy": "Mn 58%, O 32%"}, {"frequency_cm-1": 234, "symmetry": "Au", "relative_intensity": 0, "raman_active": false, "kinetic_energy": "O 74%", "motion": "turns PO₄ groups"}, {"frequency_cm-1": 235, "symmetry": "Ag", "relative_intensity": null, "raman_active": true, "kinetic_energy": "O 76%, P 24%", "motion": "shifts PO₄ groups"}, {"frequency_cm-1": 249, "symmetry": "Ag", "relative_intensity": null, "raman_active": true, "kinetic_energy": "O 77%, P 19%"}, {"frequency_cm-1": 285, "symmetry": "Au", "relative_intensity": 3, "raman_active": false, "kinetic_energy": "O 73%", "motion": "turns PO₄ groups"}, {"frequency_cm-1": 318, "symmetry": "Au", "relative_intensity": 19, "raman_active": false, "kinetic_energy": "Mn 53%, O 40%"}, {"frequency_cm-1": 342, "symmetry": "Ag", "relative_intensity": null, "raman_active": true, "kinetic_energy": "O 86%", "motion": "turns PO₄ groups"}, {"frequency_cm-1": 390, "symmetry": "Au", "relative_intensity": 25, "raman_active": false, "kinetic_energy": "O 46%, Mn 46%"}, {"frequency_cm-1": 431, "symmetry": "Au", "relative_intensity": 3, "raman_active": false, "kinetic_energy": "O 84%", "motion": "bends PO₄ groups"}, {"frequency_cm-1": 447, "symmetry": "Ag", "relative_intensity": null, "raman_active": true, "kinetic_energy": "O 98%", "motion": "bends PO₄ groups"}, {"frequency_cm-1": 453, "symmetry": "Ag", "relative_intensity": null, "raman_active": true, "kinetic_energy": "O 98%", "motion": "bends PO₄ groups"}, {"frequency_cm-1": 467, "symmetry": "Au", "relative_intensity": 3, "raman_active": false, "kinetic_energy": "O 93%", "motion": "bends PO₄ groups"}, {"frequency_cm-1": 518, "symmetry": "Au", "relative_intensity": 10, "raman_active": false, "kinetic_energy": "O 62%, P 36%", "motion": "bends PO₄ groups"}, {"frequency_cm-1": 518, "symmetry": "Ag", "relative_intensity": null, "raman_active": true, "kinetic_energy": "O 69%, P 31%", "motion": "bends PO₄ groups"}, {"frequency_cm-1": 533, "symmetry": "Ag", "relative_intensity": null, "raman_active": true, "kinetic_energy": "O 76%, P 23%", "motion": "bends PO₄ groups"}, {"frequency_cm-1": 544, "symmetry": "Au", "relative_intensity": 9, "raman_active": false, "kinetic_energy": "O 71%, P 21%", "motion": "bends PO₄ groups"}, {"frequency_cm-1": 604, "symmetry": "Ag", "relative_intensity": null, "raman_active": true, "kinetic_energy": "O 79%, P 21%", "motion": "bends PO₄ groups"}, {"frequency_cm-1": 619, "symmetry": "Au", "relative_intensity": 14, "raman_active": false, "kinetic_energy": "O 62%, P 29%", "motion": "bends PO₄ groups"}, {"frequency_cm-1": 913, "symmetry": "Au", "relative_intensity": 72, "raman_active": false, "kinetic_energy": "O 69%, P 31%", "motion": "stretches P–O antisymmetrically"}, {"frequency_cm-1": 918, "symmetry": "Ag", "relative_intensity": null, "raman_active": true, "kinetic_energy": "O 67%, P 33%", "motion": "stretches P–O antisymmetrically"}, {"frequency_cm-1": 943, "symmetry": "Au", "relative_intensity": 36, "raman_active": false, "kinetic_energy": "O 75%, P 24%", "motion": "stretches P–O"}, {"frequency_cm-1": 960, "symmetry": "Ag", "relative_intensity": null, "raman_active": true, "kinetic_energy": "O 86%", "motion": "stretches P–O"}, {"frequency_cm-1": 990, "symmetry": "Au", "relative_intensity": 40, "raman_active": false, "kinetic_energy": "O 70%, P 29%", "motion": "stretches P–O antisymmetrically"}, {"frequency_cm-1": 1006, "symmetry": "Ag", "relative_intensity": null, "raman_active": true, "kinetic_energy": "O 59%, P 41%", "motion": "stretches P–O antisymmetrically"}, {"frequency_cm-1": 1076, "symmetry": "Au", "relative_intensity": 100, "raman_active": false, "kinetic_energy": "O 67%, P 33%", "motion": "stretches P–O antisymmetrically"}, {"frequency_cm-1": 1087, "symmetry": "Ag", "relative_intensity": null, "raman_active": true, "kinetic_energy": "O 66%, P 34%", "motion": "stretches P–O antisymmetrically"}]}, "ground_state": {"method": "r²SCAN+U", "program": "dft", "energy_above_hull_meV_per_atom": 0, "magnetic_order": "antiferromagnetic"}, "notes_on_the_results": {"notes": ["Those differ slightly, which adds to the error of any difference between the runs, and can by itself fail a check.", "The Born charges, as means over directions and each element's atoms, are 1.31 for Ag, 3.70 for Mn, 3.97 for P and −1.94 for O. A line's dipole needn't follow from the mean Born charges, since their principal values run from 0.83 to 1.72 for Ag and from −3.74 to −1.04 for O."]}, "run_times": {"this_property": ["r²SCAN+U finite-difference Γ-point phonons with their ground state (28 atoms, 96 k-points, spin-polarised): 50 min on 16 vCPUs (AMD EPYC).", "r²SCAN+U single point with Berry-phase polarisation, 43 runs (28 atoms, 175 k-points, spin-polarised): 65 s to 4.3 min each on 16 vCPUs, summing to 80 min.", "HSE06 single point (28 atoms, 36 k-points, spin-polarised): 20 min on 16 vCPUs (AMD EPYC).", "HSE06 DFPT permittivity and Born charges with their ground state (28 atoms, 36 k-points, further k-points of its own for the field's response, spin-polarised): 19 min on 32 vCPUs (AMD EPYC).", "r²SCAN+U finite-difference Γ-point phonons with their ground state (28 atoms, 320 k-points, spin-polarised): 4.5 h on 16 vCPUs (AMD EPYC).", "Together these used 123 vCPU-hours."]}}